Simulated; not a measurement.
{"formula": "Sb2Se3", "space_group": "R-3c", "property": "electric field gradients and quadrupole couplings", "method": {"name": "r²SCAN+rVV10", "program": "dft", "known_error": "In our tests on 74 crystals, 83 quadrupole couplings of various elements lay typically 10% from the measured ones, and within 25% four times in five, though small ones can be far off."}, "notes": ["The gradients are for atoms at rest. Vzz is the tensor's principal value of largest size. A coupling is the size of eQVzz/h, for the isotope's tabulated quadrupole moment Q (Stone, IAEA, INDC(NDS)-0833, 2021).", "Spin–orbit coupling is left out, which can move the gradients at and beside Sb. In our tests it moved some heavy elements' by next to nothing, and Bi's in Bi₂Se₃ by over half.", "The remaining notes are on the crystal's structure and ground state.", "The ground state's two gaps alone don't show whether spin–orbit coupling has inverted the bands."], "caution": "The crystal's structure or ground state is in some doubt; see the notes after the results.", "structure": {"cell": {"a": 7.324, "c": 19.223}, "sites": [["Sb", "12c", 0, 0, 0.1577], ["Se", "18e", 0.2922, 0, 0.25]], "relaxed_in": "r²SCAN+rVV10", "starting_structure": "a calculated one from the Alexandria database"}, "values": {"sites": {"Sb": {"Vzz_1e21_V_per_m2": -4.19, "asymmetry": 0.0, "Vzz_axis": "along c", "isotope": "121Sb", "quadrupole_coupling_size_MHz": 55.0, "highest_NQR_line_MHz": 16.5}, "Se": {"Vzz_1e21_V_per_m2": -19.5, "asymmetry": 0.15}}}, "ground_state": {"method": "r²SCAN+rVV10", "program": "dft", "energy_above_hull_meV_per_atom": 115, "magnetic_order": "none"}, "notes_on_the_results": {"notes": ["By Löwdin's projections, Sb's p orbital along the axis of Vzz holds 0.82 electrons, and the two across it 0.80 each on average. These counts move charge from anions to cations, so they compare only between sites with like neighbours, and to about 0.03 electron. In our tests an imbalance of under 0.2 electron followed the gradient poorly.", "The remaining notes are on the crystal's structure and ground state.", "The crystal lies 115 meV per atom above another structure of this formula, a measured one (COD 1537807) in space group Pnma, whose strongest bonds, judged by their lengths, form chains.", "In r²SCAN+rVV10, a gap as narrow as this crystal's is often half the real one, or less."]}, "run_times": {"this_property": ["r²SCAN+rVV10 single point with electric field gradients (10 atoms, 5×5×5 k-mesh): 15 s on 4 vCPUs (AMD EPYC).", "r²SCAN+rVV10 single point (10 atoms, 5×5×5 k-mesh): 22 s on 4 vCPUs (AMD EPYC).", "Together these used 2.5 vCPU-minutes."]}}